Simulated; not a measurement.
{"formula": "YVO4", "space_group": "I4_1/amd", "property": "point defect", "of": {"defect": "V on Y's site"}, "method": {"name": "HSE06 supercell at one k-point, with the atoms relaxed from where r²SCAN left them after a search in PBEsol, and corrected for its size, with r²SCAN's changes of energy in a larger supercell of 96 atoms", "program": "VASP 6.6.1, with our DFT code for the band gap and the permittivities, and pydefect 0.10.1 for the correction", "known_error": "This sort of defect wasn't checked systematically, but donors' levels deeper than 0.1 eV were 0.3 eV from measured ones on average, and anion vacancies' 0.5 eV; those tests had no larger supercell and no relaxation in the hybrid."}, "notes": ["Charges from +3 to −2 were calculated, in a supercell of 48 atoms whose images lie 9.5 Å apart. There, at one mean-value k-point, away from Γ, VASP relaxed 33 defect structures with PBEsol, and then, with r²SCAN, the best at each charge that the defect held. A relaxation stops, often at its first step in the second functional, once it is predicted to gain under 4 meV more in the first or 8 meV in the second, and that gain is counted. One that runs out of steps may have up to 50 meV left. The size correction (after Kumagai and Oba) uses a static permittivity of 9.3 to 14.9 by axis.", "Only the nearest neighbours are listed, so longer bonds may be left out.", "In such a compound of V, HSE06's gap may be too wide as well as too narrow, and the levels' depths err with it.", "The remaining notes are on the crystal's structure and ground state.", "In our tests on thirteen oxides of pentavalent V, the gap in r²SCAN was from 13% narrower than the measured one to 30% wider, and more often wider."], "caution": "Some of these results are doubtful; see the notes after them.", "structure": {"origin_choice": 2, "cell": {"a": 7.129, "c": 6.284}, "sites": [["Y", "4a", 0, 0.75, 0.125], ["V", "4b", 0, 0.25, 0.375], ["O", "16h", 0, 0.066, 0.2014]], "relaxed_in": "r²SCAN", "starting_structure": "a measured one from the Crystallography Open Database"}, "values": {"host_band_gap_eV": 4.57, "stable_charges": null, "transition_levels": [{"charges": "+3/+2", "above_valence_band_eV": null, "below_conduction_band_eV": null}, {"charges": "+2/+1", "above_valence_band_eV": 0.98, "below_conduction_band_eV": 3.59}, {"charges": "+1/0", "above_valence_band_eV": 1.71, "below_conduction_band_eV": 2.86}, {"charges": "0/-1", "above_valence_band_eV": 3.78, "below_conduction_band_eV": 0.79}], "capture_of_a_carrier": {"charge_before": 1, "captures": "electron", "zero_phonon_line_eV": 2.86, "relaxation_energy_eV": null, "mean_phonon_energy_meV": null, "huang_rhys_factor": null, "classical_barrier_to_nonradiative_capture_eV": null, "emission_peak_if_radiative_eV": null, "emission_width_at_300_K_eV": null}}, "ground_state": {"method": "r²SCAN", "program": "our DFT code", "energy_above_hull_meV_per_atom": 0, "magnetic_order": "none"}, "notes_on_the_results": {"notes": ["VASP then relaxed the perfect cell and seven of the defect's structures in HSE06, on the same lattice. The perfect cell's atoms moved by up to 0.01 Å, which gained 0.09 eV, and the defect's structures were given the same moves beforehand. The valence-band top is the perfect cell's highest level, moved by r²SCAN's step from its k-point to the true top. The gap of 4.57 eV is HSE06's by our DFT code on r²SCAN's structure, plus the 0.08 eV by which relaxing widened it at the cell's k-point.", "With r²SCAN, VASP also relaxed the states that are stable or nearly so in a larger supercell, of 96 atoms whose images lie 11.9 Å apart, and corrected them likewise. That changed their energies by +0.14 eV at +2, −0.02 eV at +1, −0.07 eV at 0 and +0.05 eV at −1. HSE06 wasn't run in that cell, and its energies at those charges are given the same changes. A still larger cell might move a level by up to as much again, either way.", "The charge +3 wasn't run in the larger supercell, and so has no change. With the nearest other charge's change instead, some of the results would differ. That leaves the list of stable charges and the level (+3/+2) unsettled.", "As the Fermi level rises through the gap, the defect's charge seems to go from +3 to +2, then +1, then 0, then −1. (+2/+1) lies 0.98 eV above the valence-band top and 3.59 eV below the conduction-band bottom. (+1/0) lies 1.71 eV above the valence-band top and 2.86 eV below the conduction-band bottom. (0/−1) lies 3.78 eV above the valence-band top and 0.79 eV below the conduction-band bottom.", "At a charge of +2, it has 6 O at 1.74 to 2.32 Å, where Y had 8 O at 2.31 to 2.43 Å (of which 2 O are now 2.79 to 2.90 Å away). At a charge of +1, with one unpaired electron and 86% of the atoms' spin on one V, it has 7 O at 1.86 to 2.29 Å, where Y had 8 O at 2.31 to 2.43 Å (of which 1 O is now 3.14 Å away), and lies 0.3 Å off the site. At a charge of +3, with one unpaired electron and 80% of the atoms' spin on two O, it has 6 O at 1.74 to 2.37 Å, where Y had 8 O at 2.31 to 2.43 Å (of which 2 O are now 2.68 to 3.16 Å away), and lies 0.4 Å off the site, and one O atom has moved 0.7 Å towards the defect's site. At a charge of 0, with two unpaired electrons and 94% of the atoms' spin on one V, it has 7 O at 2.02 to 2.31 Å, where Y had 8 O at 2.31 to 2.43 Å (of which 1 O is now 3.04 Å away). At a charge of −1, with three unpaired electrons and 90% of the atoms' spin on one V, it has 6 O at 2.14 to 2.38 Å, where Y had 8 O at 2.31 to 2.43 Å (of which 2 O are now 2.99 Å away), and lies 0.4 Å off the site.", "At a charge of −2 the run of a structure that isn't among the stable ones in r²SCAN didn't finish soundly, and is left out.", "The defect's own relaxation in HSE06 gained 0.57 eV at +3, 0.07 eV at +2, 0.02 eV at +1, 0.01 eV at 0, 0.04 eV at −1 and 0.22 eV at −2.", "At a charge of +1 the defect can capture an electron from the conduction-band bottom, which frees 2.86 eV. The energy that the atoms then give to phonons is too sensitive to the small forces that were left on the initial structure, so it isn't given, and nor is what follows from it. Any error in HSE06's gap passes into these energies. Transitions within V's own d or f shells weren't calculated. In our one test, HSE06 put the emission of C in GaN 0.6 eV too low.", "Where V has a partly filled d or f shell, its levels are less sure, since its starting structures and spins come from semilocal functionals, and a hybrid too can misplace such a shell. That near the valence-band top, and at so high a charge, (+3/+2) may not lie in the gap at all, given the error of the correction for the cell's size.", "At one or more charges, the potentials at the distant atoms, on which the correction for the supercell's size is aligned, disagree among themselves. So that correction is unusually uncertain there, and the values that it's likeliest to spoil aren't given.", "The remaining notes are on the crystal's structure and ground state.", "Only estimates put some other structures of this formula higher, so one may still be lower. They rest on stored DFT results in our DFT code's r²SCAN and our DFT code's r²SCAN+rVV10, shifted by a fit to the scale of our DFT code's r²SCAN. Only the shift depends on structures that a learned potential relaxed."]}, "run_times": {"this_property": ["Our DFT code, r²SCAN single point (12 atoms, 4×4×4 k-mesh): 3 s on 4 vCPUs (Intel Xeon 6975P-C).", "Our DFT code, HSE06 single point with band energies (12 atoms, 32 k-points, bands at 1 k-point): 10 s on 16 vCPUs (AMD EPYC 9R45).", "Our DFT code, r²SCAN single point with band energies (12 atoms, 5×5×5 k-mesh, bands at 4 k-points): 7 s on 4 vCPUs (Intel Xeon 6975P-C).", "Our DFT code, r²SCAN DFPT Γ-point phonons, permittivity and Born charges with their ground state (12 atoms, 4×4×4 k-mesh, further k-points of its own for the field's response): 44 s on 4 vCPUs (Intel Xeon).", "pydefect, finite-size charge corrections, 40 runs: 2 to 4 s each on 4 vCPUs, summing to 95 s.", "Its runs, timed or not, include those on the perfect crystal, and the semilocal search for the defect's structures."]}}